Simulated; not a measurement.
{"material": "amorphous SiO₂/largely crystalline HfO₂ with an oxide layer of 75% Y and 25% W", "family": "dipole layers between amorphous silica and largely crystalline hafnia", "design": {"dopant": "Y", "codopant": "W", "share": 25}, "added_cations_1e14_per_cm2": {"W": 1.81, "Y": 5.44}, "method": "Learned potentials made this structure. NEP89 quenched the two films, and PET-MAD relaxed them, and then, with every mass set to 25 u, melted the middle of the stack at 5000 K, held it at 3200 K for 4.5 ps, cooled it to 1400 K in 9 ps and then to 100 K, and relaxed it. r²SCAN at 500 eV (PAW, Γ point, dipole correction) then relaxed it for up to 12 steps, towards 0.12 eV/Å. Atoms tagged 0 stayed where the potentials put them, and those tagged 2 moved as one body. The undoped stacks' and crystalline oxides' values were calculated beforehand in the DFT code, with the same PAW files. A threshold shift is the vacuum step of a blank, which is the same stack with a layer of HfO₂, less this stack's.", "check_against_measurements": "This method missed its check: for six elements, differences between mean shifts were 0.32 V off, where 0.25 was allowed and predicting no change gives 0.44. That supports a large change's direction, and not its size. The other quantities are unchecked. No measured shift was compared for W. Measured with Y alone, in other stacks: −0.14 V for 0.1 nm of its oxide, and −0.22 V for 0.7 nm (Zheng et al., IEEE Transactions on Electron Devices, 2022).", "limits": "There is no silicon channel, gate metal or fixed charge, and the layer was put at the interface by hand. The potentials have no explicit long-range electrostatics. PET-MAD's energies favour large dipoles more than r²SCAN's do, so it probably exaggerates differences between layers. The slab's free faces can set its gap. The melt's height is fixed by an assumed volume for each oxide, which the added thickness mostly repeats.", "note": "This is one small glass. Its step scatters from glass to glass by 0.6 to 1.2 V, depending on the layer, so only the mean of many is a prediction. A state's shares are as the DFT code divides it among the atoms, and another division would give other shares.", "zero_of_the_shifts": "The blank only adds HfO₂ to HfO₂, which should shift nothing, yet its vacuum step lies 0.26 ± 0.05 V from that of the stack with no layer, for an unknown cause. So the zero of these shifts is unsure by about that much, and those from the blank were mostly more negative than the measured ones.", "threshold_shift_of_all_cells_V": {"mean": -0.401, "standard_error": 0.072, "cells": 128, "mean_from_the_stack_with_no_layer": -0.137}, "r2SCAN": {"vacuum_step_hafnia_less_silica_eV": -1.534, "slab_gap_eV": 3.138, "highest_filled_state_shares": {"O": 0.95, "Si": 0.01, "Hf": 0.01, "W": 0.0, "Y": 0.02}, "lowest_empty_state_shares": {"O": 0.38, "Si": 0.01, "Hf": 0.04, "W": 0.57, "Y": 0.01}, "threshold_shift_V": 0.268, "largest_force_left_eV_per_angstrom": 0.102, "dopants": {"W": {"effective_coordination_number": 4.57, "oxygen_bond_angstrom": 1.846, "share_of_its_oxygens_on_Si": 0.18, "share_of_its_oxygens_on_Hf": 0.64}, "Y": {"effective_coordination_number": 5.64, "oxygen_bond_angstrom": 2.287, "share_of_its_oxygens_on_Si": 0.38, "share_of_its_oxygens_on_Hf": 0.59}}, "Si_O_Si_bridges": 42, "oxygens_on_one_Si": 13, "O_O_bonds": 0}, "structure_from_the_learned_potentials": {"cell_angstrom": [10.5, 10.5, 30.0], "elements": "O O Si O O O O O O Si Si O Si Si Si O O O Si O O O Si O O O Si Si O O Si O O O Si O Si O O Si O O O O O Si O Si O Si Si O O Si Si Si O O O O O Si O O O O Si Si O O O O Hf O O Hf Hf O O Hf O O O Hf O O O O O O O O O Hf O O O Hf Hf O O Hf O Hf O O Hf O Hf O Hf O O O Hf O Hf Hf O O O O O Hf Hf O Hf Hf Hf Hf O O O O O O Hf O O O O Hf O O W W O O O Y O O O Y O Y O O O Y O Y O O O O Y", "tags": "01111011100000101111101111100001011011100010001001100011011011101101010121122121111122211211222211222111122221212111122222112112111111221122222211111111111111111111111", "positions_angstrom": [[4.499, 5.243, 8.274], [1.806, 2.833, 10.152], [4.657, 7.479, 13.676], [6.322, 7.499, 12.797], [4.046, 8.42, 12.428], [5.368, 9.921, 8.104], [6.032, 4.229, 16.816], [8.769, 8.683, 12.933], [8.534, 4.514, 11.264], [0.792, 3.009, 8.925], [7.914, 2.068, 6.65], [8.447, 5.785, 8.784], [2.76, 0.124, 5.91], [0.438, 2.083, 6.14], [8.759, 5.888, 10.332], [2.792, 8.955, 5.496], [10.333, 6.248, 10.4], [7.976, 7.109, 11.029], [6.944, 3.488, 15.646], [7.285, 4.442, 14.41], [1.732, 5.18, 11.802], [0.823, 3.657, 5.755], [3.409, 8.112, 10.964], [5.904, 1.127, 10.08], [0.336, 1.497, 14.525], [10.238, 2.703, 12.234], [9.867, 7.99, 13.88], [3.788, 9.513, 8.298], [1.086, 4.467, 8.206], [6.609, 2.054, 5.645], [2.963, 7.455, 6.327], [1.815, 7.793, 11.176], [4.731, 3.863, 6.02], [8.01, 1.833, 11.332], [4.67, 5.324, 9.911], [4.02, 1.155, 5.491], [2.415, 3.732, 11.358], [6.14, 5.125, 10.455], [4.064, 6.773, 10.343], [8.201, 5.135, 7.327], [9.337, 1.757, 5.897], [6.716, 5.608, 6.758], [2.238, 2.926, 12.792], [8.079, 3.522, 7.354], [2.84, 0.066, 7.529], [6.01, 0.874, 8.52], [5.825, 1.154, 12.67], [5.057, 2.26, 6.178], [9.622, 5.495, 6.556], [9.14, 2.965, 11.114], [6.753, 0.8, 11.405], [3.342, 8.028, 7.804], [1.396, 0.926, 5.45], [5.08, 5.308, 6.745], [0.68, 2.75, 13.556], [5.894, 0.926, 14.281], [7.493, 1.018, 7.841], [0.545, 4.065, 14.418], [9.011, 7.443, 15.18], [1.676, 6.366, 6.344], [3.849, 4.157, 10.774], [7.495, 8.309, 12.03], [9.816, 2.952, 9.644], [4.261, 6.503, 5.947], [3.55, 9.371, 9.926], [4.542, 5.817, 13.472], [0.707, 5.04, 6.694], [0.877, 6.558, 11.571], [0.707, 1.94, 7.722], [7.044, 10.416, 14.661], [5.08, 1.998, 7.791], [7.094, 9.709, 11.33], [9.14, 4.814, 23.011], [0.86, 6.509, 15.726], [5.554, 0.19, 20.745], [3.889, 2.227, 24.117], [7.389, 2.228, 24.119], [0.132, 6.813, 12.997], [5.638, 6.176, 24.492], [9.841, 1.475, 16.28], [2.154, 10.384, 20.914], [0.512, 0.012, 18.826], [8.992, 7.566, 20.195], [1.777, 8.384, 15.744], [0.385, 8.95, 22.735], [9.142, 3.372, 24.541], [3.888, 8.95, 22.732], [9.18, 5.04, 20.892], [4.15, 5.414, 18.674], [3.893, 6.228, 22.533], [0.459, 9.03, 14.392], [0.29, 2.653, 17.572], [7.383, 8.948, 22.734], [9.133, 10.062, 23.018], [7.387, 6.23, 22.533], [9.134, 0.928, 24.491], [2.156, 5.456, 20.746], [9.439, 9.149, 18.85], [5.636, 10.066, 23.021], [7.393, 3.7, 22.725], [2.138, 3.369, 24.535], [0.421, 1.156, 20.446], [9.058, 10.299, 17.002], [5.762, 4.006, 18.842], [9.224, 10.252, 20.856], [0.389, 6.23, 22.532], [5.641, 4.816, 23.01], [5.638, 0.931, 24.498], [0.386, 7.473, 24.121], [7.428, 9.85, 19.097], [3.887, 7.474, 24.121], [3.617, 8.212, 19.832], [9.133, 8.618, 24.546], [5.635, 4.997, 20.86], [7.456, 6.377, 20.46], [3.594, 2.211, 16.909], [5.43, 9.117, 19.094], [0.387, 2.226, 24.115], [2.137, 6.174, 24.488], [3.891, 3.698, 22.723], [2.137, 0.927, 24.488], [0.385, 0.979, 22.532], [0.866, 8.12, 19.978], [7.548, 0.956, 20.348], [7.384, 7.474, 24.122], [8.994, 5.069, 16.594], [0.273, 6.318, 20.411], [2.137, 10.061, 23.016], [2.087, 9.082, 18.771], [4.039, 6.373, 20.437], [0.139, 5.614, 18.454], [4.246, 2.814, 19.365], [1.908, 2.412, 20.104], [3.653, 0.064, 18.712], [3.895, 0.979, 22.534], [2.137, 8.617, 24.544], [3.647, 1.257, 20.424], [7.005, 2.461, 19.135], [7.384, 0.98, 22.535], [0.389, 3.699, 22.721], [5.634, 8.621, 24.55], [2.141, 4.813, 23.01], [9.137, 6.176, 24.49], [5.64, 3.374, 24.536], [9.851, 6.55, 16.826], [3.909, 0.531, 16.618], [3.093, 8.011, 17.307], [0.489, 8.303, 17.463], [5.528, 10.372, 17.168], [7.205, 8.891, 16.174], [2.984, 4.856, 16.325], [4.379, 0.41, 14.832], [8.213, 2.638, 16.34], [4.54, 6.459, 16.63], [8.589, 7.62, 17.646], [9.038, 3.753, 18.592], [3.092, 7.433, 14.574], [2.234, 10.306, 16.486], [5.917, 7.808, 17.738], [2.285, 5.264, 14.379], [9.264, 2.223, 20.192], [2.387, 3.759, 18.118], [5.882, 7.621, 20.481], [7.405, 5.216, 18.886], [5.466, 7.856, 15.07], [5.954, 2.346, 15.024], [6.5, 5.254, 12.602]]}, "structure_after_r2SCAN": {"cell_angstrom": [10.5, 10.5, 30.0], "elements": "O O Si O O O O O O Si Si O Si Si Si O O O Si O O O Si O O O Si Si O O Si O O O Si O Si O O Si O O O O O Si O Si O Si Si O O Si Si Si O O O O O Si O O O O Si Si O O O O Hf O O Hf Hf O O Hf O O O Hf O O O O O O O O O Hf O O O Hf Hf O O Hf O Hf O O Hf O Hf O Hf O O O Hf O Hf Hf O O O O O Hf Hf O Hf Hf Hf Hf O O O O O O Hf O O O O Hf O O W W O O O Y O O O Y O Y O O O Y O Y O O O O Y", "tags": "01111011100000101111101111100001011011100010001001100011011011101101010121122121111122211211222211222111122221212111122222112112111111221122222211111111111111111111111", "positions_angstrom": [[4.499, 5.243, 8.274], [1.88, 2.835, 10.091], [4.996, 7.739, 13.608], [6.615, 7.706, 12.733], [4.344, 8.606, 12.332], [5.368, 9.921, 8.104], [6.416, 4.548, 16.708], [9.095, 8.86, 12.729], [8.735, 4.76, 11.267], [0.792, 3.009, 8.925], [7.914, 2.068, 6.65], [8.447, 5.785, 8.784], [2.76, 0.124, 5.91], [0.438, 2.083, 6.14], [8.91, 6.077, 10.258], [2.792, 8.955, 5.496], [10.473, 6.483, 10.289], [8.105, 7.338, 10.852], [7.299, 3.738, 15.571], [7.601, 4.612, 14.27], [1.775, 5.2, 11.668], [0.823, 3.657, 5.755], [3.601, 8.194, 10.956], [5.973, 1.219, 10.065], [0.612, 1.71, 14.521], [10.335, 2.956, 12.322], [10.188, 8.229, 13.724], [3.788, 9.513, 8.298], [1.086, 4.467, 8.206], [6.609, 2.054, 5.645], [2.963, 7.455, 6.327], [2.043, 7.824, 11.25], [4.731, 3.863, 6.02], [8.09, 2.091, 11.344], [4.776, 5.378, 9.888], [4.02, 1.155, 5.491], [2.507, 3.769, 11.26], [6.246, 5.159, 10.432], [4.258, 6.867, 10.314], [8.201, 5.135, 7.327], [9.337, 1.757, 5.897], [6.716, 5.608, 6.758], [2.402, 2.978, 12.689], [8.079, 3.522, 7.354], [2.84, 0.066, 7.529], [6.01, 0.874, 8.52], [5.964, 1.427, 12.625], [5.057, 2.26, 6.178], [9.622, 5.495, 6.556], [9.258, 3.176, 11.172], [6.879, 1.014, 11.37], [3.342, 8.028, 7.804], [1.396, 0.926, 5.45], [5.08, 5.308, 6.745], [0.929, 2.955, 13.536], [6.178, 1.171, 14.208], [7.493, 1.018, 7.841], [0.939, 4.265, 14.428], [9.361, 7.841, 15.093], [1.676, 6.366, 6.344], [3.933, 4.231, 10.721], [7.747, 8.526, 11.924], [9.864, 3.036, 9.686], [4.261, 6.503, 5.947], [3.584, 9.441, 9.913], [4.821, 6.071, 13.438], [0.707, 5.04, 6.694], [1.018, 6.629, 11.5], [0.707, 1.94, 7.722], [7.347, 10.647, 14.468], [5.08, 1.998, 7.791], [7.299, 9.944, 11.306], [9.572, 5.339, 22.884], [1.227, 6.905, 15.611], [5.963, 0.662, 20.637], [4.321, 2.752, 23.989], [7.821, 2.753, 23.991], [0.313, 6.908, 12.944], [6.07, 6.701, 24.364], [10.244, 1.854, 16.302], [2.561, 10.86, 20.786], [0.905, 0.479, 18.662], [9.405, 8.025, 20.098], [2.13, 8.798, 15.584], [0.817, 9.476, 22.608], [9.573, 3.897, 24.413], [4.32, 9.475, 22.605], [9.593, 5.518, 20.759], [4.555, 5.848, 18.57], [4.324, 6.753, 22.406], [0.852, 9.247, 14.116], [0.684, 3.093, 17.564], [7.815, 9.474, 22.606], [9.565, 10.588, 22.891], [7.818, 6.755, 22.406], [9.566, 1.453, 24.364], [2.574, 5.945, 20.64], [9.839, 9.587, 18.732], [6.068, 10.591, 22.894], [7.825, 4.225, 22.598], [2.57, 3.894, 24.407], [0.84, 1.624, 20.3], [9.396, 10.674, 16.915], [6.17, 4.452, 18.723], [9.662, 10.725, 20.732], [0.821, 6.756, 22.404], [6.073, 5.341, 22.882], [6.069, 1.456, 24.37], [0.817, 7.998, 23.994], [7.83, 10.285, 19.019], [4.319, 7.999, 23.994], [4.012, 8.665, 19.685], [9.565, 9.143, 24.418], [6.06, 5.474, 20.741], [7.863, 6.843, 20.322], [3.946, 2.616, 16.767], [5.842, 9.562, 18.973], [0.819, 2.752, 23.988], [2.568, 6.699, 24.36], [4.323, 4.223, 22.596], [2.569, 1.452, 24.361], [0.817, 1.504, 22.404], [1.249, 8.596, 19.821], [7.964, 1.409, 20.236], [7.815, 7.999, 23.995], [9.391, 5.465, 16.483], [0.688, 6.798, 20.294], [2.568, 10.586, 22.889], [2.478, 9.533, 18.612], [4.457, 6.845, 20.309], [0.548, 6.076, 18.345], [4.662, 3.238, 19.22], [2.34, 2.878, 20.025], [4.031, 0.516, 18.585], [4.326, 1.504, 22.407], [2.568, 9.142, 24.417], [4.063, 1.708, 20.301], [7.42, 2.929, 19.06], [7.816, 1.505, 22.407], [0.821, 4.224, 22.594], [6.066, 9.146, 24.423], [2.572, 5.338, 22.882], [9.569, 6.701, 24.362], [6.071, 3.899, 24.409], [10.233, 6.95, 16.726], [4.265, 0.928, 16.53], [3.464, 8.453, 17.159], [0.864, 8.741, 17.298], [5.905, 10.784, 17.059], [7.579, 9.23, 16.057], [3.333, 5.26, 16.245], [4.667, 0.66, 14.743], [8.607, 2.992, 16.289], [4.875, 6.873, 16.531], [8.985, 8.009, 17.575], [9.441, 4.209, 18.535], [3.469, 7.756, 14.532], [2.572, 10.717, 16.408], [6.296, 8.22, 17.648], [2.601, 5.578, 14.314], [9.67, 2.68, 20.106], [2.781, 4.178, 18.034], [6.289, 8.09, 20.372], [7.8, 5.678, 18.752], [5.843, 8.154, 14.973], [6.303, 2.539, 15.05], [6.721, 5.447, 12.526]]}, "run_times": ["melt and quench of 2 cells with the learned potential PET-MAD, 64 runs (167 atoms): 2,083 to 6,681 s each on 4 vCPUs (AMD EPYC, Intel Xeon).", "r²SCAN relaxation, 128 runs (167 atoms): 107 to 625 s each on 16 vCPUs (AMD EPYC, Intel Xeon).", "HSE06 single point, 4 runs (167 atoms): 434 to 575 s each on 16 vCPUs (AMD EPYC)."]}